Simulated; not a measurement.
{"formula": "Ag3BiF7", "space_group": "Cm", "property": "altermagnetism and spin splitting", "method": {"name": "r²SCAN", "program": "dft", "known_error": "Its classing of a given order agreed with a second analysis for all 137 antiferromagnets in our tests, so it is as sure as the calculated order and structure."}, "notes": ["These values belong to the calculated collinear order, which may well not be the real one, and another order would have others.", "The values leave out spin–orbit coupling.", "The remaining notes are on the crystal's structure and ground state.", "r²SCAN can choose the wrong magnetic order, or give one to a crystal that really has none."], "caution": "The crystal's structure or ground state is in some doubt; see the notes after the results.", "values": {"is_altermagnet": false, "largest_spin_moment_within_a_sphere_μB": 0.3}, "structure": {"cell": {"a": 7.962, "b": 7.844, "c": 6.838, "beta": 126.21}, "sites": [["Ag", "2a", 0, 0, 0], ["Ag", "4b", 0.0131, 0.2405, 0.5023], ["Bi", "2a", 0.5306, 0, 0.9719], ["F", "2a", 0.2182, 0, 0.8634], ["F", "2a", 0.5811, 0, 0.6328], ["F", "2a", 0.9181, 0, 0.2888], ["F", "4b", 0.0873, 0.2947, 0.2296], ["F", "4b", 0.4001, 0.2482, 0.7408]], "relaxed_in": "r²SCAN", "starting_structure": "a calculated one from the Alexandria database"}, "ground_state": {"method": "r²SCAN", "program": "dft", "energy_above_hull_meV_per_atom": 39, "magnetic_order": "antiferromagnetic", "kind_of_order_is_decided_in_this_method": false}, "notes_on_the_results": {"notes": ["In the calculated order, spins are parallel out to 4.07 Å, and opposed in all of the Ag2–Ag2 pairs at 5.52 Å and in none at 5.59 Å. An element's sites are numbered as they come in the structure. The real crystal's pattern can be another.", "It isn't an altermagnet, since a translation takes one spin's atoms to the other's, which makes the two spins' bands the same at every k-point. None of the orders that were searched is one.", "The remaining notes are on the crystal's structure and ground state.", "The magnetic order is undecided, since the lowest states are too close to rank with confidence.", "The gap depends on the order: in r²SCAN and on the same k-points, another state, with a net moment of 1.0 μB per formula unit, has a gap that is 0.18 eV narrower.", "Without a U, the gap in r²SCAN of a compound with moments on an open d shell can be several times too narrow."]}}